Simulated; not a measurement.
{"material": "A free film of polar orthorhombic (Pca2₁) Hf0.5Zr0.5O2 with (100) faces, 6 layers of cations thick, in a 1×2 cell, at its crystal's own lattice, bare, doped with 1 × (2 Ga for Hf and 1 O vacancy) in the cell", "series": ["A free film of polar orthorhombic (Pca2₁) Hf0.5Zr0.5O2 with (100) faces, 6 layers of cations thick, in a 1×2 cell, at its crystal's own lattice, bare, doped with 1 × (a dopant's neutral group) in the cell. What changes is the dopant.", "A free film of Hf0.5Zr0.5O2, 6 layers of cations thick, with 4 in each, at its crystal's own lattice, doped with 1 × (2 Ga for Hf and 1 O vacancy) in the cell. What changes is the phase and its face.", "A free film of a compound in the phase polar orthorhombic (Pca2₁) with (100) faces, 6 layers of cations thick, in a 1×2 cell, at its crystal's own lattice, bare, doped with 1 × (2 Ga for the host's cation and 1 O vacancy) in the cell. What changes is the compound."], "method": "Plane-wave PAW DFT in VASP 6.6.1, with static nuclei and a 600 eV cutoff, on a neutral periodic film of Zr12Hf10Ga2O47 with 14 Å of vacuum and a dipole correction. It was cut from the crystal's r²SCAN+rVV10 structure (indexed on a cell of 5.248, 5.039 and 5.061 Å at 90.0°, 90.2° and 90.0°), with a face of 5.039 × 10.123 Å at 90.0°. Hf and Zr fill alternate planes, which cross the film. Energies are on a 2×1 k-mesh that is shifted off Γ. Levels are on a 2×1 one with Γ, which can miss a band's edge, and so are HSE06's energies, as differences from r²SCAN+rVV10's. One-shot HSE06 is HSE06's energy and levels on r²SCAN+rVV10's orbitals, without self-consistency. There is no vibrational energy, substrate or electrode. The cell has 24 cation sites, 4 in each layer, so the dopants aren't dilute. At each depth the learned potential PET-MAD, with an electrostatic term of ours, searched their sites and surroundings, from the undoped film's r²SCAN+rVV10 structure. The dopants stay in the named layers of cations, or for an anion beside them, and anything that only balances their charge may lie about a layer further. The middle is only 2 layers under a face's, so it isn't the bulk. It is both central layers, which dopants may share, so the sign of the vacuum's step there can depend on which the search took. A dopant may also take a Zr's place, and that Zr then takes a nearby Hf's in its layer. r²SCAN+rVV10 relaxed the lowest few, with every atom free and steps from PET-MAD, and the other functionals' values are single points on the lowest that keeps the phase, or failing that the lowest. For the solution energy the undoped film takes up 2 cations of β-Ga2O3 and gives off 2 cations of monoclinic HfO2. By our own mark, a doped film keeps its phase if the bonds of the half of its cations that lie furthest from the dopants are, as vectors, within 0.16 Å of the undoped film's on average.", "known_errors": ["r²SCAN+rVV10's segregation energies, against 4 estimated from annealed surfaces (Y in ZrO2 and Al2O3, Ca in MgO and Mg in Al2O3): 143% off on average (our mark is 50%), and 3 are too large in size; 4 of 4 have the right sign. This missed our marks. Their trends across dopants, and the solution energies, are unchecked.", "The crystals' ionisation energies in HSE06, one-shot or self-consistent, against 9 from photoemission on oxides and GaN: 7% off on average (our mark is 10%), and 3 are too large in size; the changes between them are 71% off (mark 50%), and 24 of 27 go the right way. This missed our marks.", "A search with twice the effort, from another seed, found a lower form, by over 0.05 eV a cell, in 3 of 35 of the dopants' depths that keep their phase. The largest gain was 1.05 eV a cell, or 70% of their mean solution energy.", "In PBEsol, Quantum ESPRESSO's energies for each area differ from VASP's by 1.1% on average, in 82 of our bare films.", "On average over the 306 of our bare Hf0.5Zr0.5O2 films that had both, one-shot HSE06 differs from self-consistent HSE06 by 0.2% in the energy for each area, +0.05 eV (+0.6%) in the ionisation energy and +0.13 eV (+2.4%) in the gap.", "A dopant's own empty level may be further off. One-shot gaps are wider than self-consistent ones by 10% in TiO2, 32% in CeO2, and within 5% of them in our other compounds that had both.", "A doped film often has several nearly tied forms, and which is lowest can change the vacuum's step by 1 eV, or as much as its whole size."], "doubts": ["Some of these results are doubtful; see the notes after them."], "thickness_at_the_crystal's_density_nm": 1.57, "segregation_energy_eV_per_Ga": {"about": "The film's energy with the dopants there, over that with them in its middle.", "in the top layer": {"r²SCAN+rVV10": -1.253, "r²SCAN": -1.16, "PBEsol": -1.162, "LDA": -1.294, "one-shot HSE06": -1.114, "methods_agree_on_the_sign": "yes"}, "in the second layer": {"r²SCAN+rVV10": -0.484, "r²SCAN": -0.437, "PBEsol": -0.449, "LDA": -0.531, "one-shot HSE06": -0.406, "methods_agree_on_the_sign": "yes"}}, "about_the_edges": "Against the vacuum beside each face. The film's own edges are its last filled and first empty levels, wherever in the film they lie.", "the_undoped_film's_own_edges_eV": {"r²SCAN+rVV10": {"top": {"ionisation_energy": 7.39, "electron_affinity": 3.5}, "bottom": {"ionisation_energy": 7.58, "electron_affinity": 3.69}, "gap": 3.89}, "one-shot HSE06": {"top": {"ionisation_energy": 8.16, "electron_affinity": 3.04}, "bottom": {"ionisation_energy": 8.35, "electron_affinity": 3.23}, "gap": 5.12}}, "about_the_sites": "Coordinations are Hoppe's effective ones, with their weighted bond lengths, and charges are Bader's. A vacancy's place is the undoped film's O site that is left over when the others are paired with the doped film's anions. Those often move so that two or more sites share the vacancy, and another of them, a few Å away, could then as well have been given.", "with_the_dopants": {"in the top layer": {"search": "PET-MAD relaxed 809 starts, of which 81 left the phase, and r²SCAN+rVV10 relaxed 4. Of PET-MAD's starts, 13 came from the forms that like dopants or hosts take. The others ended -0.23 (out of the phase), +0.08 and +0.08 eV from this one.", "r²SCAN+rVV10_change_in_the_bonds_far_from_them_A": 0.01, "that_change_in_each_layer_from_the_top_A": [0.63, 0.13, 0.04, 0.01, 0.01, 0.0], "solution_energy_eV_per_Ga": {"r²SCAN+rVV10": -0.227, "r²SCAN": -0.221, "PBEsol": -0.287, "LDA": -0.314, "one-shot HSE06": -0.246, "methods_agree_on_the_sign": "yes"}, "change_from_the_undoped_film_in_the_top's_vacuum_over_the_bottom's_eV": {"r²SCAN+rVV10": 0.25, "r²SCAN": 0.25, "PBEsol": 0.23, "LDA": 0.23}, "the_film's_own_edges_eV": {"r²SCAN+rVV10": {"top": {"ionisation_energy": 7.64, "electron_affinity": 3.6}, "bottom": {"ionisation_energy": 7.59, "electron_affinity": 3.54}, "gap": 4.04}, "one-shot HSE06": {"top": {"ionisation_energy": 8.42, "electron_affinity": 3.2}, "bottom": {"ionisation_energy": 8.36, "electron_affinity": 3.14}, "gap": 5.22}}, "r²SCAN+rVV10_sites": [{"what": "Ga", "depth_under_the_top_layer_A": 0.34, "coordination": 4.8, "bond_A": 1.938, "bader_charge_e": 1.94}, {"what": "Ga", "depth_under_the_top_layer_A": 0.06, "distances_to_those_before_A": [3.62], "coordination": 3.7, "bond_A": 1.849, "bader_charge_e": 1.86}, {"what": "O vacancy", "depth_under_the_top_layer_A": -1.18, "distances_to_those_before_A": [2.53, 3.02]}]}, "in the second layer": {"search": "PET-MAD relaxed 958 starts, of which 317 left the phase, and r²SCAN+rVV10 relaxed 6. Of PET-MAD's starts, 12 came from the forms that like dopants or hosts take. The others ended -0.30 (out of the phase), -0.30 (out of the phase), +0.02, +0.02 and +0.32 eV from this one.", "r²SCAN+rVV10_change_in_the_bonds_far_from_them_A": 0.13, "that_change_in_each_layer_from_the_top_A": [0.61, 0.74, 0.66, 0.22, 0.09, 0.06], "solution_energy_eV_per_Ga": {"r²SCAN+rVV10": 0.542, "r²SCAN": 0.501, "PBEsol": 0.426, "LDA": 0.449, "one-shot HSE06": 0.461, "methods_agree_on_the_sign": "yes"}, "change_from_the_undoped_film_in_the_top's_vacuum_over_the_bottom's_eV": {"r²SCAN+rVV10": 0.05, "r²SCAN": 0.05, "PBEsol": 0.04, "LDA": 0.04}, "the_film's_own_edges_eV": {"r²SCAN+rVV10": {"top": {"ionisation_energy": 7.45, "electron_affinity": 3.57}, "bottom": {"ionisation_energy": 7.59, "electron_affinity": 3.72}, "gap": 3.88}, "one-shot HSE06": {"top": {"ionisation_energy": 8.22, "electron_affinity": 3.1}, "bottom": {"ionisation_energy": 8.37, "electron_affinity": 3.25}, "gap": 5.12}}, "r²SCAN+rVV10_sites": [{"what": "Ga", "depth_under_the_top_layer_A": 2.91, "coordination": 3.9, "bond_A": 1.854, "bader_charge_e": 1.89}, {"what": "Ga", "depth_under_the_top_layer_A": 2.61, "distances_to_those_before_A": [4.79], "coordination": 4.0, "bond_A": 1.862, "bader_charge_e": 1.96}, {"what": "O vacancy", "depth_under_the_top_layer_A": 1.48, "distances_to_those_before_A": [2.61, 4.08]}]}, "in the middle": {"search": "PET-MAD relaxed 902 starts, of which 794 left the phase, and r²SCAN+rVV10 relaxed 7. Of PET-MAD's starts, 13 came from the forms that like dopants or hosts take. The others ended -1.04 (out of the phase), -0.46 (out of the phase), -0.28 (out of the phase), -0.03 (out of the phase), +0.16 and +0.36 eV from this one.", "r²SCAN+rVV10_change_in_the_bonds_far_from_them_A": 0.15, "that_change_in_each_layer_from_the_top_A": [0.38, 0.5, 0.6, 0.14, 0.07, 0.04], "solution_energy_eV_per_Ga": {"r²SCAN+rVV10": 1.026, "r²SCAN": 0.939, "PBEsol": 0.876, "LDA": 0.98, "one-shot HSE06": 0.867, "methods_agree_on_the_sign": "yes"}, "change_from_the_undoped_film_in_the_top's_vacuum_over_the_bottom's_eV": {"r²SCAN+rVV10": -0.05, "r²SCAN": -0.05, "PBEsol": -0.04, "LDA": -0.04}, "the_film's_own_edges_eV": {"r²SCAN+rVV10": {"top": {"ionisation_energy": 7.35, "electron_affinity": 3.44}, "bottom": {"ionisation_energy": 7.59, "electron_affinity": 3.68}, "gap": 3.91}, "one-shot HSE06": {"top": {"ionisation_energy": 8.12, "electron_affinity": 2.99}, "bottom": {"ionisation_energy": 8.36, "electron_affinity": 3.24}, "gap": 5.13}}, "r²SCAN+rVV10_sites": [{"what": "Ga", "depth_under_the_top_layer_A": 5.79, "coordination": 5.0, "bond_A": 1.942, "bader_charge_e": 1.94}, {"what": "Ga", "depth_under_the_top_layer_A": 5.28, "distances_to_those_before_A": [3.59], "coordination": 4.0, "bond_A": 1.883, "bader_charge_e": 1.94}, {"what": "O vacancy", "depth_under_the_top_layer_A": 4.16, "distances_to_those_before_A": [2.5, 2.54]}]}}, "r²SCAN+rVV10_structure_with_the_dopants_in_the_top_layer": {"cell_A": [[5.039, 0.0, 0.0], [0.0, 10.123, 0.0], [0.0, 0.0, 29.3]], "fractional_positions": {"O": "0.4288 0.0052 0.7614; 0.9231 0.7725 0.7579; 0.9891 0.2699 0.7513; 0.9183 0.0213 0.6995; 0.9880 0.5206 0.6974; 0.4312 0.7371 0.6921; 0.5085 0.2349 0.6885; 0.5352 0.4702 0.6727; 0.4453 0.9885 0.6706; 0.9332 0.7712 0.6632; 0.9923 0.2577 0.6600; 0.0702 0.5303 0.6088; 0.0431 0.0242 0.6067; 0.5274 0.7335 0.5969; 0.5432 0.2342 0.5955; 0.5234 0.9848 0.5839; 0.5429 0.4868 0.5835; 0.0538 0.7757 0.5700; 0.0731 0.2839 0.5691; 0.9452 0.5333 0.5183; 0.9406 0.0349 0.5181; 0.4686 0.7355 0.5057; 0.4699 0.2341 0.5047; 0.4707 0.4866 0.4942; 0.4670 0.9867 0.4941; 0.9372 0.7841 0.4794; 0.9391 0.2826 0.4787; 0.0593 0.5349 0.4283; 0.0580 0.0345 0.4279; 0.5324 0.7364 0.4160; 0.5338 0.2366 0.4154; 0.5322 0.4878 0.4028; 0.5309 0.9879 0.4027; 0.0616 0.7816 0.3894; 0.0634 0.2824 0.3892; 0.9548 0.5283 0.3370; 0.9542 0.0282 0.3369; 0.4820 0.7362 0.3277; 0.4822 0.2362 0.3273; 0.4797 0.4870 0.3082; 0.4791 0.9871 0.3081; 0.9598 0.7703 0.2995; 0.9602 0.2700 0.2994; 0.9989 0.5017 0.2441; 0.9986 0.0015 0.2440; 0.4940 0.7333 0.2388; 0.4941 0.2335 0.2386", "Zr": "0.6597 0.8853 0.7262; 0.2191 0.1337 0.7243; 0.2899 0.3637 0.6310; 0.2523 0.8572 0.6290; 0.7365 0.8619 0.5396; 0.7450 0.3578 0.5389; 0.2634 0.8613 0.4492; 0.2663 0.3612 0.4491; 0.7419 0.8629 0.3590; 0.7420 0.3628 0.3589; 0.2557 0.8627 0.2693; 0.2562 0.3627 0.2692", "Ga": "0.1099 0.6801 0.7164; 0.7988 0.3586 0.7070", "Hf": "0.7289 0.1038 0.6401; 0.7431 0.6048 0.6385; 0.2635 0.1107 0.5497; 0.2701 0.6076 0.5494; 0.7365 0.6113 0.4598; 0.7332 0.1103 0.4592; 0.2653 0.6132 0.3690; 0.2647 0.1134 0.3687; 0.7412 0.6178 0.2768; 0.7408 0.1179 0.2766"}}, "notes_on_the_results": {"doubts": ["The film with the dopants in the top layer is only metastable. Another, in which the bonds far from them change by 0.63 Å, lies 0.23 eV a cell lower in r²SCAN+rVV10. No barrier towards the lower film was calculated, so this one may only rest on a shoulder on the way there.", "The film with the dopants in the second layer is only metastable. Another, in which the bonds far from them change by 0.43 Å, lies 0.30 eV a cell lower in r²SCAN+rVV10. No barrier towards the lower film was calculated, so this one may only rest on a shoulder on the way there.", "PET-MAD hasn't shown that the film with the dopants in the second layer returns to its phase with the host's own atoms put back, so its values may include a lasting rearrangement of the host.", "The film with the dopants in the middle is only metastable. Another, in which the bonds far from them change by 0.37 Å, lies 1.04 eV a cell lower in r²SCAN+rVV10. No barrier towards the lower film was calculated, so this one may only rest on a shoulder on the way there.", "With the dopants in the middle, a lower form only narrowly fails our mark for keeping the phase, so the values that count from there shouldn't be compared with like films'.", "PET-MAD hasn't shown that the film with the dopants in the middle returns to its phase with the host's own atoms put back, so its values may include a lasting rearrangement of the host.", "With the dopants in the middle, the bonds of a face's layer change by 0.38 Å, though the film passes our mark, so the values that count from it include that rearrangement.", "The undoped film may have such a lower form too, whether or not its own record has found one, so this doesn't show that the dopants cause it."]}, "run_times": ["a crystal's r²SCAN+rVV10 relaxation in VASP, with steps from PET-MAD, 3 runs (10 to 12 atoms): 281 to 542 s each on 16 vCPUs (AMD EPYC, Intel Xeon).", "a search of the faces with the learned potential PET-MAD, 4 runs (36 to 72 atoms): 195 to 496 s each on 16 vCPUs (AMD EPYC, Intel Xeon).", "a film's r²SCAN+rVV10 relaxation in VASP, with steps from PET-MAD, 23 runs (36 to 72 atoms): 685 to 2,693 s each on 16 vCPUs (AMD EPYC, Intel Xeon).", "a search of the dopants' sites with the learned potential PET-MAD, 12 runs (71 atoms): 288 to 819 s each on 32 vCPUs (AMD EPYC, Intel Xeon).", "a search of the dopants' sites with the learned potential PET-MAD, 8 runs (71 atoms): 47 to 193 s each on 8 vCPUs (AMD EPYC, Intel Xeon).", "a film's single points in VASP, in r²SCAN+rVV10, r²SCAN, PBEsol and the LDA, with Bader's charges by critic2, 4 runs (71 to 72 atoms): 1,575 to 2,781 s each on 16 vCPUs (AMD EPYC, Intel Xeon).", "a film's one-shot HSE06 single point in VASP, after one in r²SCAN+rVV10, 4 runs (71 to 72 atoms): 884 to 1,021 s each on 16 vCPUs (AMD EPYC).", "a crystal's single points in VASP, in r²SCAN+rVV10, r²SCAN, PBEsol and the LDA, with Bader's charges by critic2 (24 atoms): 302 s on 8 vCPUs (AMD EPYC).", "a crystal's one-shot HSE06 single point in VASP, after one in r²SCAN+rVV10 (24 atoms): 170 s on 16 vCPUs (AMD EPYC).", "a crystal's single points in VASP, in r²SCAN+rVV10, r²SCAN, PBEsol and the LDA, with Bader's charges by critic2, 2 runs (10 to 12 atoms): 176 to 196 s each on 16 vCPUs (AMD EPYC).", "a crystal's one-shot HSE06 single point in VASP, after one in r²SCAN+rVV10, 2 runs (10 to 12 atoms): 135 to 215 s each on 8 vCPUs (AMD EPYC)."]}